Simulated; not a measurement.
{"formula": "La2ZnGa4Al3", "space_group": "P-4m2", "property": "electric field gradients and quadrupole couplings", "method": {"name": "r²SCAN", "program": "dft", "known_error": "In our tests on 74 crystals, 83 quadrupole couplings of various elements lay typically 10% from the measured ones, and within 25% four times in five, though small ones can be far off."}, "notes": ["The gradients are for atoms at rest. Vzz is the tensor's principal value of largest size. A coupling is the size of eQVzz/h, for the isotope's tabulated quadrupole moment Q (Stone, IAEA, INDC(NDS)-0833, 2021). A site's number counts its element's sites in the structure's order."], "caution": "Some of these results are doubtful; see the notes after them.", "structure": {"cell": {"a": 4.407, "c": 10.476}, "sites": [["La", "2g", 0, 0.5, 0.2523], ["Zn", "1a", 0, 0, 0], ["Ga", "1c", 0.5, 0.5, 0.5], ["Ga", "1d", 0, 0, 0.5], ["Ga", "2g", 0, 0.5, 0.8678], ["Al", "1b", 0.5, 0.5, 0], ["Al", "2g", 0, 0.5, 0.6296]], "relaxed_in": "r²SCAN", "starting_structure": "a calculated one from the Alexandria database"}, "values": {"sites": {"La": {"Vzz_1e21_V_per_m2": 4.13, "asymmetry": 0.23, "isotope": "139La", "quadrupole_coupling_size_MHz": 20.6, "highest_NQR_line_MHz": 4.38}, "Zn": {"Vzz_1e21_V_per_m2": -3.11, "asymmetry": 0.0, "isotope": "67Zn", "quadrupole_coupling_size_MHz": 9.19, "highest_NQR_line_MHz": 2.76}, "Ga1": {"Vzz_1e21_V_per_m2": -6.73, "asymmetry": 0.0, "isotope": "69Ga", "quadrupole_coupling_size_MHz": 27.8, "highest_NQR_line_MHz": 13.9}, "Ga2": {"Vzz_1e21_V_per_m2": -6.83, "asymmetry": 0.0, "isotope": "69Ga", "quadrupole_coupling_size_MHz": 28.3, "highest_NQR_line_MHz": 14.1}, "Ga3": {"Vzz_1e21_V_per_m2": 0.48, "asymmetry": 0.29, "isotope": "69Ga", "quadrupole_coupling_size_MHz": 1.98, "highest_NQR_line_MHz": 1.0}, "Al1": {"Vzz_1e21_V_per_m2": -1.78, "asymmetry": 0.0, "Vzz_axis": "along c", "isotope": "27Al", "quadrupole_coupling_size_MHz": 6.32, "highest_NQR_line_MHz": 1.9}, "Al2": {"Vzz_1e21_V_per_m2": -0.24, "asymmetry": 0.46, "Vzz_axis": "along c (towards a neighbouring Ga)", "isotope": "27Al", "quadrupole_coupling_size_MHz": 0.838, "highest_NQR_line_MHz": 0.242}}}, "ground_state": {"method": "r²SCAN", "program": "dft", "energy_above_hull_meV_per_atom": 34, "magnetic_order": "none"}, "notes_on_the_results": {"notes": ["By Löwdin's projections, Al1's p orbital along the axis of Vzz holds 0.75 electrons, and the two across it 0.72 each on average; Al2's p orbital along the axis of Vzz holds 0.70 electrons, and the two across it 0.71 each on average. These counts move charge from anions to cations, so they compare only between sites with like neighbours, and to about 0.03 electron. In our tests an imbalance of under 0.2 electron followed the gradient poorly.", "At La, Zn, Ga1, Ga2 and Ga3, a coarser mesh of k-points may change the gradient by up to a quarter, or by 0.04 × 10²¹ V/m² where it is small."]}, "run_times": {"this_property": ["r²SCAN single point with electric field gradients, 2 runs (10 atoms): 14 s (968 k-points) and 23 s (1,960 k-points) on 16 vCPUs (AMD EPYC).", "r²SCAN single point (10 atoms, 432 k-points): 35 s on 4 vCPUs (AMD EPYC).", "Together these used 12 vCPU-minutes."]}}